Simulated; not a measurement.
{"formula": "C13H13N3O5", "space_group": "P-1", "property": "effective masses", "method": {"name": "r²SCAN+rVV10 without spin–orbit coupling or phonons, as the bare bands' conductivity masses, averaged over each edge's carriers at 300 K", "program": "The DFT code and BoltzTraP2 26.3.1"}, "notes": ["A carrier's mass is the harmonic mean over directions.", "The distance to the next band is the least at one k-point, among the states within 0.1 eV of the edge.", "A density-of-states mass gives the effective density of states at 300 K, and can lie under the conductivity mass where a band isn't parabolic.", "Values are capped at 50 mₑ. A heavier mass is only rough, and the interpolation's noise can make it far too light.", "Coordinates of k are in the reciprocal axes of the conventional cell."], "caution": "Some of these results are doubtful; see the notes after them.", "structure": {"cell": {"a": 7.018, "b": 8.448, "c": 11, "alpha": 75.68, "beta": 87.18, "gamma": 82.87}, "sites": [["C", "2i", 0.1034, 0.0058, 0.287], ["C", "2i", 0.1153, 0.0404, 0.1551], ["C", "2i", 0.1382, 0.1254, 0.3492], ["C", "2i", 0.1594, 0.1913, 0.0872], ["C", "2i", 0.179, 0.2778, 0.2804], ["C", "2i", 0.1904, 0.3133, 0.1487], ["C", "2i", 0.2878, 0.5844, 0.5887], ["C", "2i", 0.298, 0.6498, 0.9059], ["C", "2i", 0.3057, 0.6818, 0.7727], ["C", "2i", 0.3357, 0.7728, 0.9636], ["C", "2i", 0.3453, 0.8347, 0.7009], ["C", "2i", 0.373, 0.9251, 0.8928], ["C", "2i", 0.3775, 0.9533, 0.7627], ["H", "2i", 0.0333, 0.7879, 0.3007], ["H", "2i", 0.0912, 0.6155, 0.1696], ["H", "2i", 0.0849, 0.9477, 0.1083], ["H", "2i", 0.1201, 0.3875, 0.783], ["H", "2i", 0.1307, 0.0973, 0.4508], ["H", "2i", 0.1643, 0.2204, 0.9857], ["H", "2i", 0.2048, 0.3718, 0.3272], ["H", "2i", 0.179, 0.6819, 0.5433], ["H", "2i", 0.2652, 0.4676, 0.57], ["H", "2i", 0.3395, 0.7455, 0.065], ["H", "2i", 0.3548, 0.8625, 0.5997], ["H", "2i", 0.3985, 1.0228, 0.935], ["H", "2i", 0.4302, 0.616, 0.5548], ["O", "2i", 0.0123, 0.3229, 0.7913], ["O", "2i", 0.0565, 0.8618, 0.3556], ["O", "2i", 0.2731, 0.5582, 0.7224], ["O", "2i", 0.4115, 0.1412, 0.5735], ["O", "2i", 0.4651, 0.2128, 0.7437], ["N", "2i", 0.2277, 0.4707, 0.0862], ["N", "2i", 0.2591, 0.4929, 0.9687], ["N", "2i", 0.421, 0.1128, 0.6886]], "relaxed_in": "r²SCAN+rVV10", "starting_structure": "a measured one from the Crystallography Open Database"}, "values": {"electron_mass_mₑ": 44, "electron_masses_by_direction_mₑ": {"at 15° from the normal to the ac plane": 23, "at 11° from c": "over 50", "at 3° from the normal to the bc plane": "over 50"}, "electron_density_of_states_mass_mₑ": 16, "effective_density_of_conduction_states_at_300_K_per_cm3": 1.6e+21, "conduction_bottom_at": "zone-boundary point k = (0.5, 0, 0.5)", "distance_to_the_next_conduction_band_eV": 0.18, "hole_mass_mₑ": 8.1, "hole_masses_by_direction_mₑ": {"at 7° from [11−1]": 4.8, "at 23° from the normal to the bc plane": 6.3, "at 17° from [011]": "over 50"}, "hole_density_of_states_mass_mₑ": 8.1, "effective_density_of_valence_states_at_300_K_per_cm3": 5.8e+20, "valence_top_at": "zone-boundary point k = (0.5, 0, 0)", "distance_to_the_next_valence_band_eV": 0.02}, "ground_state": {"method": "r²SCAN+rVV10", "program": "dft", "energy_above_hull_meV_per_atom": 358, "magnetic_order": "none"}, "notes_on_the_results": {"notes": ["Electrons, whose edge lies at the zone-boundary point k = (0.5, 0, 0.5): 22.9 mₑ at 15° from the normal to the ac plane, 57 at 11° from c and 150 at 3° from the normal to the bc plane, with a harmonic mean of 44.0. Their density-of-states mass, with all bands and valleys, is 15.9 mₑ. At the edge's own wavevector, the next band lies 0.34 eV higher. Among the states within 0.1 eV of the edge, that vertical distance falls to about 0.18 eV.", "Holes, whose edge lies at the zone-boundary point k = (0.5, 0, 0): 4.79 mₑ at 7° from [11−1], 6.28 at 23° from the normal to the bc plane and 230 at 17° from [011], with a harmonic mean of 8.05. Their density-of-states mass, with all bands and valleys, is 8.09 mₑ. At the edge's own wavevector, the next band lies 0.24 eV lower. Among the states within 0.1 eV of the edge, that vertical distance falls to about 0.02 eV.", "HSE06 puts the conduction bottom near k = (0.17, 0, 0.5), so the electrons' masses may differ from these.", "HSE06 puts the valence top at zone-boundary point k = (0.5, 0.5, 0.5), so the holes' masses may differ from these.", "The remaining notes are on the crystal's structure and ground state.", "Its volume ends 6% smaller than in the measured structure from which it began. The calculation leaves out thermal and zero-point expansion.", "In our tests on crystals of molecules, so narrow a gap in r²SCAN+rVV10 was typically 25 to 40% narrower than HSE06's, which may itself be too narrow."], "on_the_method": {"known_error": "We have no test on crystals of molecules or on bands as narrow as its electrons' and holes', whose masses depend strongly on the functional, and whose real carriers often hop as small polarons."}}, "run_times": {"this_property": ["r²SCAN+rVV10 single point with band energies, 5 runs (68 atoms, 18 k-points): from 10 s (bands at 2 k-points) to 52 s (bands at 320 k-points) on 16 vCPUs (AMD EPYC), summing to 2.9 min.", "BoltzTraP2, band interpolation and Boltzmann transport (68 atoms, 6 bands, 299 irreducible k-points): 3 s on 4 vCPUs (AMD EPYC).", "Together these used 46 vCPU-minutes."]}}